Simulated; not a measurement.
{"formula": "Ba8AgN2", "space_group": "C2/m", "property": "plasma frequency and Fermi velocity", "method": {"name": "r²SCAN+rVV10", "program": "The DFT code and BoltzTraP2 26.3.1", "known_error": "In our tests on 28 metals, its plasma frequencies missed the measured ones by 13% in the median and were mostly too high, most of all in the magnets Fe and FeSn, at 1.7 and 2.6 times the measured."}, "notes": ["BoltzTraP2 interpolated the bands from 281 irreducible k-points. The sums over the Fermi surface are at 300 K, without spin–orbit coupling. The plasma frequency is Drude's, unscreened. All electrons are taken to have one mean free path λ, which isn't calculated. Correlations that make electrons heavier are left out.", "These are the figures of the magnetic order that is given, and can change much with that order.", "The remaining notes are on the crystal's structure and ground state.", "r²SCAN+rVV10 can give a metal moments that are too large, or that the real one lacks, and can choose the wrong order."], "caution": "The crystal's structure or ground state is in some doubt; see the notes after the results.", "values": {"plasma_frequency_eV": 1.3, "rms_fermi_velocity_1e5_m_per_s": 2.37, "resistivity_times_mean_free_path_1e-16_ohm_m2": 76.4, "lowest_plasma_frequency_eV": 1.11, "highest_plasma_frequency_eV": 1.59, "resistivity_times_mean_free_path_along_best_axis_1e-16_ohm_m2": 55.4, "resistivity_times_mean_free_path_along_worst_axis_1e-16_ohm_m2": 97.6, "spin_polarisation_of_current_percent": 13}, "structure": {"cell": {"a": 14.5, "b": 10.766, "c": 7.378, "beta": 91.26}, "sites": [["Ba", "4i", 0.18, 0, 0.306], ["Ba", "4i", 0.3609, 0, 0.7458], ["Ba", "8j", 0.1191, 0.1921, 0.7493], ["Ag", "2a", 0, 0, 0], ["N", "4i", 0.1979, 0, 0.6427]], "relaxed_in": "r²SCAN+rVV10", "starting_structure": "a calculated one from the Alexandria database"}, "ground_state": {"method": "r²SCAN+rVV10", "program": "dft", "energy_above_hull_meV_per_atom": 56, "magnetic_order": "ferromagnetic", "kind_of_order_is_decided_in_this_method": false}, "notes_on_the_results": {"notes": ["The plasma frequency is 1.59 eV at 3° from [10−1], 1.13 at 23° from the normal to the ab plane and 1.11 along b, with a root mean square of 1.30.", "The resistivity times λ is 55.4 × 10⁻¹⁶ Ω m² at 3° from [10−1], 91.3 along b and 97.6 at 24° from the normal to the ab plane, with a harmonic mean of 76.4.", "The mean plasma frequency is 0.98 eV for the majority spin and 0.85 eV for the minority spin, which add in squares. In these sums the two spins have 0.35 and 0.25 states per eV and atom, with root-mean-square velocities of 2.33 and 2.42 × 10⁵ m/s. With one relaxation time, the current's spin polarisation is 13%, in favour of the majority spin.", "The remaining notes are on the crystal's structure and ground state.", "The crystal's relaxation moved far from the starting structure.", "The magnetic order is undecided, since no order with opposed spins was tried."]}, "run_times": {"this_property": ["r²SCAN+rVV10 single point with band energies, 5 runs (11 atoms, 180 k-points, spin-polarised): from 70 s (bands at 44 k-points) to 2.6 min (bands at 320 k-points) on 16 vCPUs (AMD EPYC), summing to 9.2 min.", "BoltzTraP2, band interpolation and Boltzmann transport, 3 runs (11 atoms, 11 bands): from 2 s (109 irreducible k-points) to 3 s (281 irreducible k-points) on 4 vCPUs (AMD EPYC), summing to 8 s.", "Together these used 2.5 vCPU-hours."]}}